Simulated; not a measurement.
{"formula": "Li4AlNbO6", "space_group": "C2", "property": "Bader charges", "method": {"name": "r²SCAN, with Bader's analysis of the density", "program": "our DFT code", "known_error": "In our tests on over 100 crystals, our DFT code's and VASP's mean charges of an element differed by 0.01 e in the median, and by about 0.3 e at most, in perchlorates, where our DFT code's match a calculation with all the electrons."}, "notes": ["A Bader charge is not an oxidation state: in a salt it's usually smaller, and in an alloy it also counts how the atoms share the space.", "Our own script averages the atoms' charges, and gives any maximum of the density on a bond between two like atoms of a non-metal or metalloid to those atoms.", "The remaining notes are on the crystal's structure and ground state.", "In a wide-gap oxide of Ti, V, Nb, Ta, Mo or W, the gap in r²SCAN is typically 0 to 15% below the measured edge of absorption, by our tests."], "values": {"mean_charges_e": {"Li": 0.9, "Al": 2.58, "Nb": 2.83, "O": -1.5}, "mean_basin_volumes_Å3": {"Li": 2.9, "Al": 3.2, "Nb": 8.6, "O": 13.7}}, "structure": {"cell": {"a": 5.05, "b": 8.753, "c": 5.076, "beta": 109.28}, "sites": [["Li", "2a", 0, 0, 0], ["Li", "2a", 0, 0.3185, 0], ["Li", "2a", 0, 0.6783, 0], ["Li", "2b", 0, 0.1619, 0.5], ["Al", "2b", 0, 0.8299, 0.5], ["Nb", "2b", 0, 0.4956, 0.5], ["O", "4c", 0.2176, 0.6676, 0.7291], ["O", "4c", 0.2386, 0.839, 0.2745], ["O", "4c", 0.2466, 0.9808, 0.7255]], "relaxed_in": "r²SCAN", "starting_structure": "a calculated one from the Open Quantum Materials Database"}, "ground_state": {"method": "r²SCAN", "program": "our DFT code", "energy_above_hull_meV_per_atom": 33, "magnetic_order": "none"}, "run_times": {"this_property": ["Our DFT code, r²SCAN single point with Bader charges (12 atoms, 360 k-points): 37 s on 4 vCPUs (Intel Xeon)."]}}